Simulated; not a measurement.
{"formula": "VNi5Ir6", "space_group": "Immm", "property": "Mössbauer parameters", "of": {"nucleus": "193Ir"}, "method": {"name": "r²SCAN", "program": "dft", "known_error": "These runs use the DFT code's usual PAW data, as the ground state did."}, "notes": ["The hyperfine field rests on the calculated magnetic order, leaves out its orbital and dipolar parts, which can be as large, and isn't given as a value. It has hardly been tested at this nucleus, and may be several times off.", "Spin–orbit coupling is left out, which can move the gradients at and beside Ir. In our tests it moved some heavy elements' by next to nothing, and Bi's in Bi₂Se₃ by over half.", "The gradients are those of the magnetic state, whose order, uneven filling of the orbitals or slight distortion can give a site a gradient or an asymmetry that the structure's symmetry forbids."], "caution": "The crystal's structure or ground state is in some doubt; see the notes after the results.", "values": {"sites": {"Ir1": {"isomer_shift_mm_per_s": 0.89, "quadrupole_splitting_mm_per_s": 1.31, "Vzz_1e21_V_per_m2": 8.43, "asymmetry": 0.23, "Vzz_axis": "along b", "contact_hyperfine_field_T": null}, "Ir2": {"isomer_shift_mm_per_s": 0.69, "quadrupole_splitting_mm_per_s": 1.29, "Vzz_1e21_V_per_m2": 8.31, "asymmetry": 0.23, "Vzz_axis": "along b", "contact_hyperfine_field_T": null}}, "mean_isomer_shift_mm_per_s": 0.76}, "structure": {"cell": {"a": 3.778, "b": 7.08, "c": 11.322}, "sites": [["V", "2a", 0, 0, 0], ["Ni", "2d", 0.5, 0, 0.5], ["Ni", "4i", 0, 0, 0.3345], ["Ni", "4j", 0.5, 0, 0.1615], ["Ir", "4h", 0, 0.2487, 0.5], ["Ir", "8l", 0, 0.2492, 0.1675]], "relaxed_in": "r²SCAN", "starting_structure": "a calculated one from the Alexandria database"}, "ground_state": {"method": "r²SCAN", "program": "dft", "energy_above_hull_meV_per_atom": 83, "magnetic_order": "ferrimagnetic"}, "notes_on_the_results": {"notes": ["The parameters are for atoms at rest. Velocities are for the γ ray of 73 keV. The splitting has the sign of eQVzz, for the ground level's tabulated quadrupole moment Q of +751 mb (Stone, IAEA, INDC(NDS)-0833, 2021). A site's number counts its element's sites in the structure's order.", "At Ir1 the calculation gives a contact hyperfine field of +1.4 T, counted as positive along the crystal's net spin moment.", "At Ir2 the calculation gives a contact hyperfine field of −3.6 T, counted as positive along the crystal's net spin moment.", "By Löwdin's projections in the DFT code, Ir1's d orbitals hold 7.96 electrons, and dxy + dx²−y² − (dxz + dyz)/2 − dz² is −0.08, with z along the axis of Vzz; Ir2's d orbitals hold 7.99 electrons, and dxy + dx²−y² − (dxz + dyz)/2 − dz² is −0.11, with z along the axis of Vzz. These counts move charge from anions to cations, so they compare only between sites with like neighbours, and to about 0.03 electron. A positive imbalance makes Vzz more positive, but uneven p orbitals, which aren't counted, often outweigh it.", "The isomer shift is against Ir metal, from the density at the nucleus by a straight line that is fitted to the measured shifts of 7 sites. So few sites make the known error itself unsure, and five of them are complex ions, which we calculated in salts of our own choice.", "The remaining notes are on the crystal's structure and ground state.", "DFT often gives a metal weak moments that the real one lacks, so this one's may not be real."]}, "run_times": {"this_property": ["r²SCAN single point with electric field gradients (12 atoms, 1,152 k-points, spin-polarised): 74 s on 16 vCPUs (Intel Xeon).", "r²SCAN single point with electric field gradients on a coarser k-mesh as a check (12 atoms, 540 k-points, spin-polarised): 2.8 min on 4 vCPUs (Intel Xeon).", "r²SCAN single point (12 atoms, 768 k-points, spin-polarised): 54 s on 16 vCPUs (AMD EPYC).", "Together these used 45 vCPU-minutes."]}}